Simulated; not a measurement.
{"formula": "Cs4PdAs2S8", "space_group": "P-1", "property": "electric field gradients and quadrupole couplings", "method": {"name": "r²SCAN+rVV10", "program": "dft", "known_error": "In our tests on 74 crystals, 83 quadrupole couplings of various elements lay typically 10% from the measured ones, and within 25% four times in five, though small ones can be far off."}, "notes": ["The gradients are for atoms at rest. Vzz is the tensor's principal value of largest size. A coupling is the size of eQVzz/h, for the isotope's tabulated quadrupole moment Q (Stone, IAEA, INDC(NDS)-0833, 2021). A site's number counts its element's sites in the structure's order.", "The remaining notes are on the crystal's structure and ground state.", "The gap in r²SCAN+rVV10 is typically 20 to 30% too narrow, by our tests."], "caution": "Some of these results are doubtful; see the notes after them.", "values": {"sites": {"Cs1": {"Vzz_1e21_V_per_m2": -4.9, "asymmetry": 0.88, "isotope": "133Cs", "quadrupole_coupling_size_MHz": 0.406, "highest_NQR_line_MHz": 0.08}, "Cs2": {"Vzz_1e21_V_per_m2": 5.32, "asymmetry": 0.51, "isotope": "133Cs", "quadrupole_coupling_size_MHz": 0.441, "highest_NQR_line_MHz": 0.092}, "Pd": {"Vzz_1e21_V_per_m2": null}, "As": {"Vzz_1e21_V_per_m2": 6.15, "asymmetry": 0.87, "Vzz_axis": "at 89° to its shortest bond (to S)", "isotope": "75As", "quadrupole_coupling_size_MHz": 46.2, "highest_NQR_line_MHz": 25.9}, "S1": {"Vzz_1e21_V_per_m2": -17.6, "asymmetry": 0.95, "isotope": "33S", "quadrupole_coupling_size_MHz": 29.6, "highest_NQR_line_MHz": 16.9}, "S2": {"Vzz_1e21_V_per_m2": 21.3, "asymmetry": 0.16, "isotope": "33S", "quadrupole_coupling_size_MHz": 35.8, "highest_NQR_line_MHz": 18.0}, "S3": {"Vzz_1e21_V_per_m2": 22.8, "asymmetry": 0.22, "isotope": "33S", "quadrupole_coupling_size_MHz": 38.3, "highest_NQR_line_MHz": 19.3}, "S4": {"Vzz_1e21_V_per_m2": -17.2, "asymmetry": 0.91, "isotope": "33S", "quadrupole_coupling_size_MHz": 28.9, "highest_NQR_line_MHz": 16.3}}}, "structure": {"cell": {"a": 7.005, "b": 7.275, "c": 9.57, "alpha": 88.55, "beta": 73.09, "gamma": 83.02}, "sites": [["Cs", "2i", 0.3048, 0.3044, 0.1201], ["Cs", "2i", 0.2932, 0.7586, 0.4796], ["Pd", "1a", 0, 0, 0], ["As", "2i", 0.1523, 0.2629, 0.7293], ["S", "2i", 0.152, 0.8087, 0.1488], ["S", "2i", 0.2111, 0.2542, 0.4976], ["S", "2i", 0.2217, 0.5133, 0.8026], ["S", "2i", 0.3019, 1.0163, 0.8144]], "relaxed_in": "r²SCAN+rVV10", "starting_structure": "a guess, made by putting other elements into another crystal's structure, and relaxing or resizing it with learned potentials"}, "ground_state": {"method": "r²SCAN+rVV10", "program": "dft", "energy_above_hull_meV_per_atom": 0, "magnetic_order": "none"}, "notes_on_the_results": {"notes": ["In 10²¹ V/m², Vzz comes out as −10.9 (asymmetry 0.06) at Pd. That isn't given as a value, since it's what is left of large parts that cancel, on which our codes have disagreed.", "By Löwdin's projections, As's p orbital along the axis of Vzz holds 0.91 electrons, and the two across it 0.91 each on average. These counts move charge from anions to cations, so they compare only between sites with like neighbours, and to about 0.03 electron. In our tests an imbalance of under 0.2 electron followed the gradient poorly.", "Where the asymmetry is near 1, Vzz's sign and axis say little."]}, "run_times": {"this_property": ["r²SCAN+rVV10 single point with electric field gradients (15 atoms, 96 k-points): 11 s on 16 vCPUs (AMD EPYC).", "r²SCAN+rVV10 single point (15 atoms, 96 k-points): 18 s on 16 vCPUs (AMD EPYC).", "Together these used 7.7 vCPU-minutes."]}}